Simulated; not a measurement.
{"series": "cyclo[C(CHCH2)CHCHCHCHCH]* → cyclo[C(CHCH)CHCHCHCHCH]* + H*, on the clean faces of conductors", "what_changes": "the face", "about": "These values are gathered from the members' own records, and the series may have further members that aren't given here. A pair of members is compared in the methods that have both. The methods disagree on it if two put it in opposite orders, each by more than any stated margin, and it's otherwise too close to tell if one is within that margin. Signs are counted likewise. A percentage is null where the mean size is within the margin. Agreement between methods doesn't show that they're right.", "quantities": [{"quantity": "the reaction's energy, in eV", "methods_and_checks": ["Plane-wave PAW DFT. rev-vdW-DF2 made the structures and vibrations, from starts that learned potentials proposed, and r²SCAN+rVV10, optB88-vdW and RPBE are single points on those structures. optB88-vdW is close kin to rev-vdW-DF2, so their agreement shows little, and RPBE has no dispersion, so it binds large fragments too weakly. A star marks what is adsorbed. Each fragment is alone in its cell on a clean face, where a film that grows is crowded and rough. Energies are electronic, with no zero-point energy unless they say so. Against 9 binding energies of H, O and small molecules on Ru, Rh and Ir, derived from measurements, the mean absolute error was 0.33 eV (29% of the mean size) in rev-vdW-DF2, 0.49 (43%) in r²SCAN+rVV10, 0.33 (29%) in optB88-vdW and 0.29 (25%) in RPBE. In rev-vdW-DF2, all of them were too strong. RPBE's error is mostly that of NH₃ and two alkanes, which it binds too weakly or not at all. In rev-vdW-DF2, 7 differences between them of over 0.2 eV (0.61 on average) were 25% off, and 100% had the right sign. So rev-vdW-DF2 missed our pass mark (0.2 eV and 25%, with differences under 50% off and 85% right in sign). Trends between faces are barely tested. No measured case had a halogen, a precursor or a large ligand, or was on Mo or a compound."], "members": [{"member": "Mo(110)", "rev-vdW-DF2": -0.29, "r²SCAN+rVV10": -0.33, "optB88-vdW": -0.23, "RPBE": -0.22}, {"member": "Mo(111)", "rev-vdW-DF2": -0.03, "r²SCAN+rVV10": -0.07, "optB88-vdW": 0.05, "RPBE": 0.09}, {"member": "Mo(321)", "rev-vdW-DF2": -0.24, "r²SCAN+rVV10": -0.31, "optB88-vdW": -0.19, "RPBE": -0.16}, {"member": "Ru(0001)", "rev-vdW-DF2": -0.22, "r²SCAN+rVV10": -0.26, "optB88-vdW": -0.16, "RPBE": -0.18}, {"member": "Ru(10-11)", "rev-vdW-DF2": -0.22, "r²SCAN+rVV10": -0.27, "optB88-vdW": -0.16, "RPBE": -0.16}, {"member": "Ru(10-15)", "rev-vdW-DF2": -0.14, "r²SCAN+rVV10": -0.2, "optB88-vdW": 0.0, "RPBE": 0.14}], "agreement": {"margin": 0.05, "all methods but RPBE": {"on_each_member's_sign": {"agree": 4, "disagree": 0, "too_close_to_tell": 2}, "on_each_pair's_order": {"agree": 10, "disagree": 0, "too_close_to_tell": 5}}, "all methods": {"on_each_member's_sign": {"agree": 4, "disagree": 2}, "on_each_pair's_order": {"agree": 9, "disagree": 0, "too_close_to_tell": 6}}, "r²SCAN+rVV10 against rev-vdW-DF2": {"on_each_member's_sign": {"agree": 5, "disagree": 0, "too_close_to_tell": 1}, "on_each_pair's_order": {"agree": 11, "disagree": 0, "too_close_to_tell": 4}, "mean_difference": -0.05, "mean_absolute_difference_as_percent_of_the_mean_size": 26.3, "mean_absolute_difference_in_changes_between_members_as_percent_of_their_mean_size": 13.7}, "optB88-vdW against rev-vdW-DF2": {"on_each_member's_sign": {"agree": 4, "disagree": 0, "too_close_to_tell": 2}, "on_each_pair's_order": {"agree": 10, "disagree": 0, "too_close_to_tell": 5}, "mean_difference": 0.075, "mean_absolute_difference_as_percent_of_the_mean_size": 39.5, "mean_absolute_difference_in_changes_between_members_as_percent_of_their_mean_size": 31.9}, "RPBE against rev-vdW-DF2": {"on_each_member's_sign": {"agree": 4, "disagree": 1, "too_close_to_tell": 1}, "on_each_pair's_order": {"agree": 9, "disagree": 0, "too_close_to_tell": 6}, "mean_difference": 0.108, "mean_absolute_difference_as_percent_of_the_mean_size": 57.0, "mean_absolute_difference_in_changes_between_members_as_percent_of_their_mean_size": 86.9}}}, {"quantity": "the barrier, as the rise from the reactants to the highest of them, the top and the products, in eV", "methods_and_checks": ["Plane-wave PAW DFT. rev-vdW-DF2 made the structures and vibrations, from starts that learned potentials proposed, and r²SCAN+rVV10, optB88-vdW and RPBE are single points on those structures. optB88-vdW is close kin to rev-vdW-DF2, so their agreement shows little, and RPBE has no dispersion, so it binds large fragments too weakly. A star marks what is adsorbed. Each fragment is alone in its cell on a clean face, where a film that grows is crowded and rough. Energies are electronic, with no zero-point energy unless they say so. Against 15 barriers of small molecules on Ru, Rh, Ir and NiAl, derived from measurements (three are those of functionals that match molecular beams, one of them RPBE), the mean absolute error was 0.41 eV (46% of the mean size) in rev-vdW-DF2, 0.50 (55%) in r²SCAN+rVV10, 0.35 (39%) in optB88-vdW and 0.16 (18%) in RPBE. On average rev-vdW-DF2 put the 7 from the gas 0.56 eV (77%) too low, the 5 splittings on the surface 0.29 eV (31%) too low and the 3 recombinations 0.28 eV (22%) too high. In rev-vdW-DF2, 29 differences between them of over 0.2 eV (0.87 on average) were 58% off, and 86% had the right sign. So rev-vdW-DF2 missed our pass mark (0.2 eV and 25%, with differences under 50% off and 85% right in sign). RPBE met it. Trends between faces are barely tested. No measured case had a halogen, a precursor or a large ligand, or was on Mo or a silicide."], "members": [{"member": "Mo(110)", "rev-vdW-DF2": 0.62, "r²SCAN+rVV10": 0.67, "optB88-vdW": 0.65, "RPBE": 0.66}, {"member": "Mo(111)", "rev-vdW-DF2": 0.79, "r²SCAN+rVV10": 0.87, "optB88-vdW": 0.84, "RPBE": 0.86}, {"member": "Mo(321)", "rev-vdW-DF2": 0.84, "r²SCAN+rVV10": 0.88, "optB88-vdW": 0.97, "RPBE": 1.17}, {"member": "Ru(0001)", "rev-vdW-DF2": 0.5, "r²SCAN+rVV10": 0.5, "optB88-vdW": 0.57, "RPBE": 0.56}, {"member": "Ru(10-11)", "rev-vdW-DF2": 0.42, "r²SCAN+rVV10": 0.43, "optB88-vdW": 0.46, "RPBE": 0.47}, {"member": "Ru(10-15)", "rev-vdW-DF2": 0.57, "r²SCAN+rVV10": 0.56, "optB88-vdW": 0.72, "RPBE": 0.88}], "agreement": {"margin": 0.05, "all methods but RPBE": {"on_each_member's_sign": {"agree": 6, "disagree": 0}, "on_each_pair's_order": {"agree": 13, "disagree": 1, "too_close_to_tell": 1}}, "all methods": {"on_each_member's_sign": {"agree": 6, "disagree": 0}, "on_each_pair's_order": {"agree": 12, "disagree": 1, "too_close_to_tell": 2}}, "r²SCAN+rVV10 against rev-vdW-DF2": {"on_each_member's_sign": {"agree": 6, "disagree": 0}, "on_each_pair's_order": {"agree": 13, "disagree": 0, "too_close_to_tell": 2}, "mean_difference": 0.0283, "mean_absolute_difference_as_percent_of_the_mean_size": 5.1, "mean_absolute_difference_in_changes_between_members_as_percent_of_their_mean_size": 20.9}, "optB88-vdW against rev-vdW-DF2": {"on_each_member's_sign": {"agree": 6, "disagree": 0}, "on_each_pair's_order": {"agree": 13, "disagree": 0, "too_close_to_tell": 2}, "mean_difference": 0.0783, "mean_absolute_difference_as_percent_of_the_mean_size": 12.6, "mean_absolute_difference_in_changes_between_members_as_percent_of_their_mean_size": 29.5}, "RPBE against rev-vdW-DF2": {"on_each_member's_sign": {"agree": 6, "disagree": 0}, "on_each_pair's_order": {"agree": 12, "disagree": 0, "too_close_to_tell": 3}, "mean_difference": 0.143, "mean_absolute_difference_as_percent_of_the_mean_size": 23.0, "mean_absolute_difference_in_changes_between_members_as_percent_of_their_mean_size": 74.2}}}]}